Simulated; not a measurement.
{"formula": "Rb2Cu2ZrTe4", "space_group": "C222", "property": "band gap", "method": {"name": "HSE06, without phonons or spin–orbit coupling, but for the values that name the coupling", "program": "dft", "known_error": "In our tests on nine compounds of Cu with an early transition metal, HSE06 was usually too wide, by 0.3 eV on average, and in two such oxides of Ag it was within 0.25."}, "notes": ["The change that spin–orbit coupling makes to the gap is from HSE06 made self-consistent with it.", "Coordinates of k are in the reciprocal axes of the conventional cell."], "values": {"band_gap_eV": 1.84, "gap_type": "indirect", "valence_top_at": "zone-boundary point k = (0, 0, 0.5)", "conduction_bottom_at": "zone-boundary point k = (0, 1, 0)", "least_direct_gap_eV": 2.08, "least_direct_gap_at": "zone-boundary point k = (0, 0, 0.5)", "band_gap_with_spin_orbit_eV": 1.81, "least_direct_gap_with_spin_orbit_eV": 2.05}, "structure": {"cell": {"a": 6.181, "b": 14.718, "c": 6.178}, "sites": [["Rb", "4k", 0.25, 0.25, 0.2468], ["Cu", "2a", 0, 0, 0], ["Cu", "2c", 0.5, 0, 0.5], ["Zr", "2b", 0, 0.5, 0], ["Te", "8l", 0.2399, 0.1024, 0.7398]], "relaxed_in": "r²SCAN+rVV10", "starting_structure": "a calculated one, made by putting other elements into a structure from the Materials Project or the Crystallography Open Database and relaxing it with the learned potential PET-OMat"}, "ground_state": {"method": "r²SCAN+rVV10", "program": "dft", "energy_above_hull_meV_per_atom": 0, "band_gap_eV": 1.41, "band_gap_with_spin_orbit_eV": 1.4, "magnetic_order": "none"}, "run_times": {"this_property": ["HSE06 single point with band energies, 2 runs (9 atoms): 13 s (3×3×3 k-mesh, bands at 2 k-points) and 34 s (75 k-points, bands at 6 k-points) on 16 vCPUs.", "HSE06+SOC single point with band energies (9 atoms, 3×3×3 k-mesh, bands at 2 k-points): 80 s on 32 vCPUs (AMD EPYC).", "Together these used 55 vCPU-minutes."]}}